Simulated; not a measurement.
{"formula": "VCr3As4", "space_group": "P2/m", "property": "plasma frequency and Fermi velocity", "method": {"name": "r²SCAN", "program": "The DFT code and BoltzTraP2 26.3.1", "known_error": "In our tests on 28 metals, its plasma frequencies missed the measured ones by 13% in the median and were mostly too high, most of all in the magnets Fe and FeSn, at 1.7 and 2.6 times the measured."}, "notes": ["BoltzTraP2 interpolated the bands from 1092 irreducible k-points. The sums over the Fermi surface are at 300 K, without spin–orbit coupling. The plasma frequency is Drude's, unscreened. All electrons are taken to have one mean free path λ, which isn't calculated. Correlations that make electrons heavier are left out.", "These are the figures of the magnetic order that is given, and can change much with that order.", "The remaining notes are on the crystal's structure and ground state.", "r²SCAN puts the magnetic metals Cr, Fe and Co too low in energy beside many of their compounds, so one that has been made can seem unstable, most of all where that element is among its competing phases.", "r²SCAN can give a metal moments that are too large, or that the real one lacks, and can choose the wrong order.", "r²SCAN's large moments on Cr made several metals' volumes over 5% too large in our tests."], "values": {"plasma_frequency_eV": 2.78, "rms_fermi_velocity_1e5_m_per_s": 3.54, "resistivity_times_mean_free_path_1e-16_ohm_m2": 31.5, "lowest_plasma_frequency_eV": 2.63, "highest_plasma_frequency_eV": 2.87, "resistivity_times_mean_free_path_along_best_axis_1e-16_ohm_m2": 28.4, "resistivity_times_mean_free_path_along_worst_axis_1e-16_ohm_m2": 38.6, "spin_polarisation_of_current_percent": 29}, "structure": {"cell": {"a": 5.512, "b": 3.714, "c": 6.545, "beta": 90.02}, "sites": [["V", "1a", 0, 0, 0], ["Cr", "1d", 0.5, 0, 0], ["Cr", "1f", 0, 0.5, 0.5], ["Cr", "1h", 0.5, 0.5, 0.5], ["As", "2m", 0.2522, 0, 0.6671], ["As", "2n", 0.2566, 0.5, 0.1703]], "relaxed_in": "r²SCAN", "starting_structure": "a calculated one from the Materials Project"}, "ground_state": {"method": "r²SCAN", "program": "dft", "energy_above_hull_meV_per_atom": 13, "magnetic_order": "ferrimagnetic"}, "notes_on_the_results": {"notes": ["The plasma frequency is 2.87 eV along b, 2.85 at 7° from [101] and 2.63 at 16° from [10−1], with a root mean square of 2.78.", "The resistivity times λ is 28.4 × 10⁻¹⁶ Ω m² at 11° from [101], 29.3 along b and 38.6 along [10−1], with a harmonic mean of 31.5.", "The mean plasma frequency is 2.23 eV for the majority spin and 1.66 eV for the minority spin, which add in squares. In these sums the two spins have 0.06 and 0.33 states per eV and atom, with root-mean-square velocities of 7.06 and 2.31 × 10⁵ m/s. With one relaxation time, the current's spin polarisation is 29%, in favour of the majority spin.", "The remaining notes are on the crystal's structure and ground state.", "The crystal's relaxation began in space group Pm with 8 atoms in the primitive cell, and ended within 0.03 Å of the higher symmetry of space group P2/m."]}, "run_times": {"this_property": ["r²SCAN single point with band energies, 6 runs (8 atoms, 672 k-points, spin-polarised): from 22 s (bands at 155 k-points) to 33 s (bands at 546 k-points) on 16 vCPUs (AMD EPYC), summing to 3.0 min.", "BoltzTraP2, band interpolation and Boltzmann transport, 3 runs (8 atoms, 9 bands): from 6 s (155 irreducible k-points) to 13 s (1,092 irreducible k-points) on 4 vCPUs (AMD EPYC), summing to 26 s.", "Together these used 50 vCPU-minutes."]}}